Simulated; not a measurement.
{"formula": "BaPtV2O8", "space_group": "C2/m", "property": "infrared spectrum", "method": {"name": "r²SCAN, from the harmonic vibrations at Γ and the Born charges", "program": "dft", "known_error": "In our tests of r²SCAN on 200 measured infrared and Raman lines of 41 crystals, half of the frequencies were within 1.6% and nine in ten within 7%, soft ones worst, but no intensity was compared with a measurement."}, "notes": ["By symmetry, the optical modes are 9Ag + 6Bg, seen in Raman spectra alone; and 7Au + 11Bu, seen in infrared spectra alone.", "Only a few kinds of bond are examined in naming a mode's motion, so it may also stretch others.", "The lines are at their harmonic, transverse frequencies. Stability away from Γ wasn't calculated. Intensities are areas, averaged over directions and for a mole of the formula as it's written. A relative one has the largest as 100, and is null where symmetry forbids the line. Brackets give the direction of the field that is absorbed. Only the main shares of the kinetic energy are given.", "The values leave out spin–orbit coupling.", "The remaining notes are on the crystal's structure and ground state.", "In our tests on thirteen oxides of pentavalent V, the gap in r²SCAN was from 13% narrower than the measured one to 30% wider, and more often wider."], "structure": {"cell": {"a": 8.523, "b": 5.591, "c": 7.656, "beta": 94.34}, "sites": [["Ba", "2a", 0, 0, 0], ["Pt", "2c", 0, 0, 0.5], ["V", "4i", 0.3744, 0, 0.702], ["O", "4i", 0.2293, 0, 0.5388], ["O", "4i", 0.3129, 0, 0.902], ["O", "8j", 0.009, 0.2422, 0.3107]], "relaxed_in": "r²SCAN", "starting_structure": "a calculated one, made by putting other elements into a structure from the Materials Project or the Crystallography Open Database and relaxing it with the learned potential PET-OMat"}, "values": {"infrared_active_lines": 18, "strongest_line_cm-1": 715, "its_intensity_km_per_mol": 4620, "total_intensity_km_per_mol": 11012, "highest_polar_longitudinal_frequency_cm-1": 958, "lines": [{"frequency_cm-1": 54, "symmetry": "Au (∥ b)", "relative_intensity": 2, "raman_active": false, "kinetic_energy": "Ba 70%, O 16%"}, {"frequency_cm-1": 61, "symmetry": "Bu (⊥ b)", "relative_intensity": 0, "raman_active": false, "kinetic_energy": "Ba 74%"}, {"frequency_cm-1": 114, "symmetry": "Bg", "relative_intensity": null, "raman_active": true, "kinetic_energy": "O 95%", "motion": "turns VO₄ groups"}, {"frequency_cm-1": 129, "symmetry": "Ag", "relative_intensity": null, "raman_active": true, "kinetic_energy": "O 61%, V 39%", "motion": "shifts VO₄ groups"}, {"frequency_cm-1": 138, "symmetry": "Bu (⊥ b)", "relative_intensity": 3, "raman_active": false, "kinetic_energy": "Ba 73%"}, {"frequency_cm-1": 171, "symmetry": "Bg", "relative_intensity": null, "raman_active": true, "kinetic_energy": "O 64%, V 36%", "motion": "shifts VO₄ groups"}, {"frequency_cm-1": 173, "symmetry": "Au (∥ b)", "relative_intensity": 0, "raman_active": false, "kinetic_energy": "O 81%", "motion": "turns VO₄ groups"}, {"frequency_cm-1": 176, "symmetry": "Bu (⊥ b)", "relative_intensity": 1, "raman_active": false, "kinetic_energy": "O 71%, Pt 21%"}, {"frequency_cm-1": 181, "symmetry": "Ag", "relative_intensity": null, "raman_active": true, "kinetic_energy": "O 59%, V 41%", "motion": "shifts VO₄ groups"}, {"frequency_cm-1": 235, "symmetry": "Bu (⊥ b)", "relative_intensity": 1, "raman_active": false, "kinetic_energy": "Pt 37%, V 36%, O 26%"}, {"frequency_cm-1": 248, "symmetry": "Bg", "relative_intensity": null, "raman_active": true, "kinetic_energy": "O 100%", "motion": "turns VO₄ groups"}, {"frequency_cm-1": 264, "symmetry": "Au (∥ b)", "relative_intensity": 0, "raman_active": false, "kinetic_energy": "O 92%", "motion": "turns VO₄ groups"}, {"frequency_cm-1": 287, "symmetry": "Au (∥ b)", "relative_intensity": 3, "raman_active": false, "kinetic_energy": "O 59%, Pt 28%"}, {"frequency_cm-1": 314, "symmetry": "Ag", "relative_intensity": null, "raman_active": true, "kinetic_energy": "O 82%, V 18%", "motion": "bends VO₄ groups"}, {"frequency_cm-1": 330, "symmetry": "Bu (⊥ b)", "relative_intensity": 0, "raman_active": false, "kinetic_energy": "O 75%", "motion": "bends VO₄ groups"}, {"frequency_cm-1": 345, "symmetry": "Bu (⊥ b)", "relative_intensity": 0, "raman_active": false, "kinetic_energy": "O 71%, V 23%", "motion": "bends VO₄ groups"}, {"frequency_cm-1": 347, "symmetry": "Ag", "relative_intensity": null, "raman_active": true, "kinetic_energy": "O 79%, V 21%", "motion": "bends VO₄ groups"}, {"frequency_cm-1": 382, "symmetry": "Au (∥ b)", "relative_intensity": 0, "raman_active": false, "kinetic_energy": "O 82%, V 18%", "motion": "bends VO₄ groups"}, {"frequency_cm-1": 384, "symmetry": "Bg", "relative_intensity": null, "raman_active": true, "kinetic_energy": "O 89%", "motion": "bends VO₄ groups"}, {"frequency_cm-1": 396, "symmetry": "Ag", "relative_intensity": null, "raman_active": true, "kinetic_energy": "O 89%"}, {"frequency_cm-1": 435, "symmetry": "Bu (⊥ b)", "relative_intensity": 1, "raman_active": false, "kinetic_energy": "O 80%, Pt 16%"}, {"frequency_cm-1": 464, "symmetry": "Bg", "relative_intensity": null, "raman_active": true, "kinetic_energy": "O 71%, V 29%", "motion": "bends VO₄ groups"}, {"frequency_cm-1": 484, "symmetry": "Au (∥ b)", "relative_intensity": 0, "raman_active": false, "kinetic_energy": "O 74%, V 17%", "motion": "bends VO₄ groups"}, {"frequency_cm-1": 495, "symmetry": "Ag", "relative_intensity": null, "raman_active": true, "kinetic_energy": "O 79%, V 21%", "motion": "bends VO₄ groups"}, {"frequency_cm-1": 517, "symmetry": "Bu (⊥ b)", "relative_intensity": 2, "raman_active": false, "kinetic_energy": "O 75%", "motion": "bends VO₄ groups"}, {"frequency_cm-1": 715, "symmetry": "Au (∥ b)", "relative_intensity": 100, "raman_active": false, "kinetic_energy": "O 74%, V 26%", "motion": "stretches V–O antisymmetrically"}, {"frequency_cm-1": 764, "symmetry": "Bu (⊥ b)", "relative_intensity": 55, "raman_active": false, "kinetic_energy": "O 81%, V 19%", "motion": "stretches V–O antisymmetrically"}, {"frequency_cm-1": 822, "symmetry": "Bg", "relative_intensity": null, "raman_active": true, "kinetic_energy": "O 81%, V 19%", "motion": "stretches V–O antisymmetrically"}, {"frequency_cm-1": 843, "symmetry": "Ag", "relative_intensity": null, "raman_active": true, "kinetic_energy": "O 91%", "motion": "stretches V–O"}, {"frequency_cm-1": 858, "symmetry": "Bu (⊥ b)", "relative_intensity": 51, "raman_active": false, "kinetic_energy": "O 69%, V 31%", "motion": "stretches V–O antisymmetrically"}, {"frequency_cm-1": 908, "symmetry": "Bu (⊥ b)", "relative_intensity": 17, "raman_active": false, "kinetic_energy": "O 91%", "motion": "stretches V–O"}, {"frequency_cm-1": 936, "symmetry": "Ag", "relative_intensity": null, "raman_active": true, "kinetic_energy": "O 83%, V 17%", "motion": "stretches V–O"}, {"frequency_cm-1": 969, "symmetry": "Ag", "relative_intensity": null, "raman_active": true, "kinetic_energy": "O 75%, V 25%", "motion": "stretches V–O antisymmetrically"}]}, "ground_state": {"method": "r²SCAN", "program": "dft", "energy_above_hull_meV_per_atom": 0, "magnetic_order": "none"}, "notes_on_the_results": {"notes": ["The Born charges, as means over directions and each element's atoms, are 2.92 for Ba, 3.08 for Pt, 4.20 for V and −1.80 for O. A line's dipole needn't follow from the mean Born charges, since their principal values run from 2.34 to 3.93 for Ba, from 2.23 to 3.78 for Pt, from 3.37 to 5.08 for V and from −4.46 to −0.31 for O."]}, "run_times": {"this_property": ["r²SCAN DFPT Γ-point phonons, permittivity and Born charges with their ground state (12 atoms, 96 k-points, further k-points of its own for the field's response): 34 s on 16 vCPUs (AMD EPYC)."]}}